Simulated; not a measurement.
{"formula": "ZrCo4Ge2", "space_group": "P4_2/mnm", "property": "magnetic ground state among collinear orders", "method": {"name": "r²SCAN", "program": "dft", "known_error": "On metals of V to Ni other than oxides and halides in our tests, it told rightly whether a magnet has a net moment or is an antiferromagnet in 82 of 96, made strong magnets' net moments 14% too large on average, and gave moments to 13 of 22 that have no magnetic order. Its competing phases and elements may have used any of our builds. Put on one zero, their energies agreed within 0.13 meV per atom in nine of ten, but about one magnetic run in fifty ended in another state."}, "notes": ["The moments are spins alone, and a site's is that within a sphere whose radius is about 0.4 of its atom's shortest bond.", "Moments that are too large can reverse the polarisation's sign, as they do in iron.", "r²SCAN puts the magnetic metals Cr, Fe and Co too low in energy beside many of their compounds, so one that has been made can seem unstable, most of all where that element is among its competing phases.", "In our tests r²SCAN made most magnetic metals' net moments too large, a few by over half. A weak moment can be several times too large, and even a large one may not be real."], "caution": "Some of these results are doubtful; see the notes after them.", "structure": {"cell": {"a": 6.967, "c": 3.867}, "sites": [["Zr", "2a", 0, 0, 0], ["Co", "8i", 0.1443, 0.5952, 0], ["Ge", "4f", 0.288, 0.288, 0]], "relaxed_in": "r²SCAN", "starting_structure": "a calculated one from the Alexandria database"}, "values": {"magnetic_order": "ferromagnetic", "kind_of_order_is_decided_in_this_method": true, "net_moment_μB_per_formula_unit": 6.35, "magnetisation_T": 0.79, "site_moments_μB": {"Zr": 0.03, "Co": 1.68}, "spin_polarisation_at_fermi_level_percent": -26, "list_of_orders": [{"order": "parallel spins", "energy_meV_per_magnetic_atom": 0}, {"order": "spins opposed in none of the Co–Co pairs at 2.41 Å, 1/10 at 2.57 Å and half at 4.44 Å", "energy_meV_per_magnetic_atom": 44}, {"order": "spins opposed in none of the Co–Co pairs at 2.41 Å, 1/5 at 2.57 Å and all at 4.44 Å", "energy_meV_per_magnetic_atom": 62}, {"order": "spins opposed in 1/4 of the Co–Co pairs at 2.41 Å, 1/4 at 2.57 Å and half at 4.44 Å", "energy_meV_per_magnetic_atom": 65}, {"order": "spins opposed in all of the Co–Co pairs at 2.41 Å, 2/5 at 2.57 Å and none at 4.44 Å", "energy_meV_per_magnetic_atom": 93}]}, "ground_state": {"method": "r²SCAN", "program": "dft", "energy_above_hull_meV_per_atom": 49}, "notes_on_the_results": {"notes": ["By their coarse meshes of k-points, the list's energies can be several meV off.", "The polarisation is averaged over about 0.1 eV, and is negative since it favours the minority spin.", "This is the lowest state found from 19 collinear starts. The list's distances and energies, per Co, are from rougher runs with fewer k-points, on the structure relaxed from parallel spins. With the two compared states relaxed and with the full k-points, the best other state lies 32 meV per Co higher. The list leaves out further states, from +96 up.", "The best other state, which lay at +44 meV per Co in the rougher runs, has relaxed into a structure that differs from the ground state's by a strain of up to 1.6% and shifts of up to 0.06 Å. A start with parallel spins that is relaxed from there reaches no clearly lower form."]}}